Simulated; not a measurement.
{"material": "GaN with Ca on 8.33% of the cation sites and Si on 8.33% of the cation sites, as a (0001) film at 0% biaxial strain", "series": ["GaN with 4 X on cation sites and 4 Si on cation sites, in a cell of 48 formula units, as a film at 0% strain: the element X changes", "GaN with 4 Ca on cation sites and 4 X on cation sites, in a cell of 48 formula units, as a film at 0% strain: the element X changes", "GaN with n Ca on cation sites and n Si on cation sites, in a cell of 48 formula units, as a film at 0% strain: the number n changes", "GaN with 4 Ca on cation sites and 4 Si on cation sites, in a cell of 48 formula units, as a film: the strain changes"], "method": "Plane-wave PAW DFT in our DFT code, with static nuclei, in a neutral periodic cell of 48 formula units, Ga40Ca4Si4N48. Structures were searched with the learned potential PET-MAD, which also proposed the steps, and relaxed on r²SCAN+rVV10's forces at the k-point (¼, ¼, ¼). Values in r²SCAN, PBEsol and LDA are each relaxed again in that functional, on its own lattice, and HSE06's are single points on the r²SCAN+rVV10 structures. Energies, gaps and charges are taken on four k-points that include Γ, after a search for lower electronic states, which also tries spin in the main method, and in the others if the gap is narrow. A gap is between the last filled and the first empty level there, a defect's included. The smooth cutoff is centred at 570 eV, or 510 eV in HSE06. The film is a bulk cell with no surfaces, whose plane is held at this strain from the same composition's stress-free wurtzite phase (positive is tensile). Its height is free. The cations are in one fixed quasi-random arrangement. Coordinations are Hoppe's effective ones, with their weighted bond lengths. The dopants' and vacancies' sites aren't searched again in the reversed state, so it can differ in energy. Uniform reversal is a climbing elastic band on which the columns of atoms along c are held in step. The atoms are otherwise free. A barrier is its top over the starting state. That top wasn't tested for a second unstable direction, so a lower way may lie beside it. The polarisation is half the charge that a reversal moves along c, by Berry phases. Those phases, and the images' and the reversed state's energies, are at (¼, ¼, ¼). The steepest slope is the field along c at which the band's own path would run downhill throughout. Nothing is relaxed in a field, so it only estimates the intrinsic coercive field. Real films switch by nuclei and moving walls, at lower fields. The free path holds no atoms, and its barrier depends on the cell's size. It was searched with PET-MAD, on which its way between the saddles rests. The other methods have only the saddle that is highest in the main one.", "known_errors": ["The checks against measurements give mean differences, for r²SCAN+rVV10 unless another method is named. Our marks were set beforehand. A value's is in brackets, and changes between compositions or stresses have to be within 50% of their size, with 80% going the right way.", "The polarisation, against the remanent one of AlScN, AlBN, AlYN, AlGdN, GaScN and ZnMgO films: 7% off on 15 values (mark 10%); the changes are 37% off; 6 of 6 go the right way. This met our marks.", "The steepest slope of a uniform reversal's energy against its polarisation, in stress-free cells, against alloy films' coercive fields: 4.0 times as large on 9 values (mark 50%). This missed our marks. In clamped AlScN it's 6 times. Films switch by nuclei and moving walls.", "That slope's relative changes, against those of coercive fields: the changes are 39% off; 12 of 14 go the right way. This met our marks.", "Barriers have no measured values. Other dopants weren't checked, nor the effects of vacancies.", "VASP's r²SCAN+rVV10 differs by 1% on 6 barriers (of 228 meV per formula unit on average).", "In undoped crystals, on 24 barriers (of 409 meV per formula unit on average), the differences from the RPA are 3% for r²SCAN+rVV10, 4% for r²SCAN, 8% for PBEsol, 4% for LDA and 2% for HSE06.", "The free path is searched twice, the second time harder, and the lower sound one is kept. ", "Our DFT code warns that the Berry phases' mesh is coarse, but 2×2×4 k-points changed 7 polarisations by 0.2% at most.", "Another quasi-random arrangement of the dopants changed 12 uniform barriers by 4% on average, and 19 meV per formula unit at most."], "starting_state": {"r²SCAN+rVV10": {"a_A": 3.201, "c_A": 5.211, "c_over_a": 1.628, "mean_u": 0.3769, "least_and_most_buckling_of_a_column_A": [0.47, 0.77], "volume_per_cation_site_A3": 23.12, "by_element": {"Ga": {"coordination": 3.9, "bond_A": 1.944, "bader_charge_e": 1.66}, "Ca": {"coordination": 4.0, "bond_A": 2.232, "bader_charge_e": 1.44}, "Si": {"coordination": 3.9, "bond_A": 1.79, "bader_charge_e": 3.12}, "N": {"coordination": 3.7, "bond_A": 1.928, "bader_charge_e": -1.76}}, "mean_stress_in_the_plane_GPa": 0.0}, "gap_eV": {"r²SCAN+rVV10": 2.02, "HSE06": 2.94}}, "uniform_reversal": {"by the layered hexagonal structure": {"motion": "Each buckled layer flattens, and buckles the other way.", "barrier_meV_per_formula_unit": {"r²SCAN+rVV10": 547.8, "r²SCAN": 542.0, "PBEsol": 515.6, "LDA": 536.5, "HSE06": 553.9}, "polarisation_uC_per_cm2": {"r²SCAN+rVV10": 132.5, "r²SCAN": 131.8, "PBEsol": 132.1, "LDA": 134.7}, "steepest_slope_as_a_field_there_and_back_MV_per_cm": {"r²SCAN+rVV10": [42.7, 41.5], "r²SCAN": [42.6, 42.0], "PBEsol": [40.2, 39.1], "LDA": [42.4, 40.9]}, "reversed_state's_energy_meV_per_formula_unit": {"r²SCAN+rVV10": 0.4, "r²SCAN": 0.6, "PBEsol": 0.7, "LDA": 0.6}, "r²SCAN+rVV10": {"anions'_mean_travel_against_the_cations_A": 1.284, "effective_charge_of_an_anion_over_that_travel_e": -2.98, "images": {"charge_switched_uC_per_cm2": [0.0, 1.4, 7.2, 22.6, 48.9, 85.4, 132.7, 179.9, 218.1, 245.4, 259.5, 263.8, 265.0], "energy_meV_per_formula_unit": [0.0, 3.9, 27.4, 101.1, 261.6, 452.5, 548.2, 456.7, 264.4, 102.3, 27.2, 5.0, 0.4], "largest_force_left_eV_per_A": 0.08}}, "top": {"r²SCAN+rVV10": {"a_A": 3.201, "c_A": 5.014, "c_over_a": 1.566, "mean_u": 0.502, "least_and_most_buckling_of_a_column_A": [-0.02, 0.01], "volume_per_cation_site_A3": 22.24, "by_element": {"Ga": {"coordination": 3.2, "bond_A": 1.859, "bader_charge_e": 1.68}, "Ca": {"coordination": 4.1, "bond_A": 2.172, "bader_charge_e": 1.39}, "Si": {"coordination": 3.5, "bond_A": 1.748, "bader_charge_e": 3.13}, "N": {"coordination": 3.1, "bond_A": 1.853, "bader_charge_e": -1.78}}, "mean_stress_in_the_plane_GPa": -19.0}, "gap_eV": {"r²SCAN+rVV10": 2.06, "HSE06": 2.89}}}}, "lowest_free_path_found": {"search": "PET-MAD relaxed 10 paths, towards 1 reversed state. The one that was kept, by its r²SCAN+rVV10 top, began as the route by the layered hexagonal structure, taken by single columns. It has 19 high summits in PET-MAD, of which r²SCAN+rVV10 refined 1.", "barrier_meV_per_formula_unit": {"r²SCAN+rVV10": 99.9, "r²SCAN": 94.8, "PBEsol": 93.5, "LDA": 99.5, "HSE06": 93.5}, "r²SCAN+rVV10": {"barrier_eV_per_cell": 4.8, "barrier_over_the_lowest_uniform_one": 0.18, "columns_at_the_top": {"under a fifth of the way": 6, "on their way": 1, "over four fifths of the way": 17}}, "top": {"r²SCAN+rVV10": {"a_A": 3.201, "c_A": 5.273, "c_over_a": 1.647, "mean_u": 0.5596, "least_and_most_buckling_of_a_column_A": [-0.76, 0.79], "volume_per_cation_site_A3": 23.4, "by_element": {"Ga": {"coordination": 3.8, "bond_A": 1.936, "bader_charge_e": 1.66}, "Ca": {"coordination": 3.9, "bond_A": 2.229, "bader_charge_e": 1.44}, "Si": {"coordination": 3.9, "bond_A": 1.781, "bader_charge_e": 3.13}, "N": {"coordination": 3.6, "bond_A": 1.919, "bader_charge_e": -1.76}}, "mean_stress_in_the_plane_GPa": -2.3}, "gap_eV": {"r²SCAN+rVV10": 2.0, "HSE06": 2.92}}}, "changes": {"from": "GaN with Ca on 8.33% of the cation sites and Si on 8.33% of the cation sites, stress-free", "the barrier to uniform reversal by the layered hexagonal structure, in meV per formula unit": {"r²SCAN+rVV10": 118.8, "r²SCAN": 104.0, "PBEsol": 118.2, "LDA": 127.4, "HSE06": 118.1, "methods_agree_on_the_sign": "yes"}, "the barrier on the lowest free path found, in meV per formula unit": {"r²SCAN+rVV10": 3.6, "r²SCAN": 3.5, "PBEsol": 3.4, "LDA": 3.4, "HSE06": 5.2, "methods_agree_on_the_sign": "yes"}, "the polarisation that reverses by the layered hexagonal structure, in μC/cm²": {"r²SCAN+rVV10": 0.0, "r²SCAN": 0.0, "PBEsol": 0.0, "LDA": -0.1, "methods_agree_on_the_sign": "too close to tell"}}, "r²SCAN+rVV10_structure_at_the_top_by_the_layered_hexagonal_structure": {"cell_A": [[9.603, 0.0, 0.0], [0.0, 11.088, 0.0], [0.0, 0.0, 10.027]], "fractional_positions": {"Ga": "0.0060 0.0000 0.9818; 0.1695 0.2435 0.9860; 0.9976 0.1676 0.2201; 0.1718 0.4214 0.2117; 0.9943 0.0001 0.4573; 0.1617 0.2608 0.4541; 0.9927 0.1682 0.7180; 0.1546 0.4020 0.7260; 0.0041 0.4999 0.9820; 0.1648 0.7545 0.9484; 0.0053 0.6664 0.2220; 0.1702 0.9107 0.2405; 0.9998 0.4991 0.4553; 0.1626 0.7395 0.4910; 0.9961 0.6617 0.7179; 0.1572 0.9233 0.6972; 0.3296 0.9971 0.9819; 0.4899 0.2548 0.9518; 0.3371 0.1697 0.2437; 0.4972 0.4243 0.2126; 0.5009 0.2581 0.4854; 0.3250 0.1580 0.6968; 0.3263 0.4977 0.9203; 0.5004 0.7424 0.9604; 0.5008 0.9094 0.2203; 0.5030 0.7396 0.4734; 0.5076 0.9268 0.7159; 0.8379 0.2607 0.9794; 0.6607 0.1752 0.1943; 0.6697 0.0013 0.4594; 0.8270 0.2463 0.4551; 0.6701 0.1656 0.7410; 0.8402 0.4179 0.7131; 0.6684 0.5029 0.9563; 0.8371 0.7414 0.9843; 0.8299 0.9169 0.1973; 0.6661 0.4995 0.4757; 0.8337 0.7565 0.4544; 0.6847 0.6790 0.7071; 0.8393 0.9180 0.7447", "Ca": "0.3429 0.9953 0.4637; 0.5125 0.4125 0.7237; 0.3376 0.6786 0.7270; 0.6566 0.0000 0.9733", "Si": "0.3366 0.6607 0.2116; 0.3281 0.4991 0.5121; 0.8309 0.4196 0.2246; 0.6649 0.6599 0.2293", "N": "0.0000 0.9963 0.2219; 0.1678 0.2540 0.2198; 0.9987 0.1699 0.4505; 0.1758 0.4290 0.4629; 0.9965 0.0074 0.7190; 0.1605 0.2406 0.7222; 0.9968 0.1677 0.9894; 0.1679 0.4126 0.9723; 0.9915 0.4928 0.2239; 0.1872 0.7397 0.2231; 0.9958 0.6643 0.4460; 0.1485 0.9021 0.4629; 0.0021 0.4984 0.7158; 0.1430 0.7609 0.7196; 0.0081 0.6641 0.9957; 0.1661 0.9158 0.9770; 0.3320 0.0029 0.2277; 0.4980 0.2601 0.2235; 0.3291 0.1878 0.4723; 0.4871 0.4302 0.4763; 0.3323 0.9905 0.7186; 0.4961 0.2254 0.7169; 0.3339 0.1628 0.9708; 0.4958 0.4247 0.9624; 0.3328 0.5115 0.2326; 0.4973 0.7226 0.2251; 0.3330 0.6521 0.4793; 0.5278 0.8952 0.4262; 0.3112 0.4886 0.7015; 0.5302 0.7649 0.7130; 0.3290 0.6606 0.9618; 0.4752 0.8956 0.0121; 0.6685 0.0076 0.2117; 0.8301 0.2641 0.2178; 0.6612 0.1682 0.4670; 0.8309 0.4148 0.4360; 0.6750 0.0019 0.7224; 0.8311 0.2562 0.7192; 0.6662 0.1939 0.9690; 0.8336 0.4264 0.0037; 0.6753 0.5019 0.2252; 0.8210 0.7443 0.2181; 0.6721 0.6615 0.4314; 0.8321 0.9186 0.4731; 0.6942 0.5181 0.7104; 0.8449 0.7551 0.7224; 0.6655 0.6638 0.0070; 0.8504 0.9048 0.9708"}}, "run_times": ["one route's r²SCAN+rVV10 relaxations and elastic bands in our DFT code, with starts and steps from PET-MAD (96 atoms): 1,145 s on 8 vCPUs (AMD EPYC 9755).", "a search for paths with PET-MAD, and its r²SCAN+rVV10 saddles in our DFT code, 2 runs (96 atoms): 2,017 to 8,345 s each on 16 vCPUs (Intel Xeon 6975P-C, Intel Xeon Platinum 8259CL).", "r²SCAN+rVV10 single points in our DFT code, with a search for lower electronic states and Bader charges (96 atoms): 437 s on 8 vCPUs (AMD EPYC 9755).", "the phases, bands and saddle relaxed again in r²SCAN, in our DFT code, with steps from PET-MAD (96 atoms): 889 s on 8 vCPUs (AMD EPYC 9755).", "r²SCAN single points in our DFT code, with a search for lower electronic states (96 atoms): 117 s on 8 vCPUs (AMD EPYC 9755).", "the phases, bands and saddle relaxed again in PBEsol, in our DFT code, with steps from PET-MAD (96 atoms): 618 s on 8 vCPUs (AMD EPYC 9755).", "PBEsol single points in our DFT code, with a search for lower electronic states (96 atoms): 82 s on 8 vCPUs (AMD EPYC 9755).", "the phases, bands and saddle relaxed again in LDA, in our DFT code, with steps from PET-MAD (96 atoms): 547 s on 8 vCPUs (AMD EPYC 9755).", "LDA single points in our DFT code, with a search for lower electronic states (96 atoms): 81 s on 8 vCPUs (AMD EPYC 9755).", "HSE06 single points in our DFT code, with a search for lower electronic states (96 atoms): 45 s on one H100.", "r²SCAN+rVV10 single points in our DFT code, with a search for lower electronic states and Berry phases (96 atoms): 297 s on 8 vCPUs (AMD EPYC 9755).", "r²SCAN single points in our DFT code, with a search for lower electronic states and Berry phases (96 atoms): 281 s on 8 vCPUs (AMD EPYC 9755).", "PBEsol single points in our DFT code, with a search for lower electronic states and Berry phases (96 atoms): 159 s on 8 vCPUs (AMD EPYC 9755).", "LDA single points in our DFT code, with a search for lower electronic states and Berry phases (96 atoms): 175 s on 8 vCPUs (AMD EPYC 9755)."]}